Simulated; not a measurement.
{"formula": "Zr2FeCo", "space_group": "P4/mmm", "property": "plasma frequency and Fermi velocity", "method": {"name": "r²SCAN", "program": "The DFT code and BoltzTraP2 26.3.1", "known_error": "In our tests on 28 metals, its plasma frequencies missed the measured ones by 13% in the median and were mostly too high, most of all in the magnets Fe and FeSn, at 1.7 and 2.6 times the measured."}, "notes": ["BoltzTraP2 interpolated the bands from 288 irreducible k-points. The sums over the Fermi surface are at 300 K, without spin–orbit coupling. The plasma frequency is Drude's, unscreened. All electrons are taken to have one mean free path λ, which isn't calculated. Correlations that make electrons heavier are left out.", "These are the figures of the magnetic order that is given, and can change much with that order.", "The remaining notes are on the crystal's structure and ground state.", "r²SCAN puts the magnetic metals Cr, Fe and Co too low in energy beside many of their compounds, so one that has been made can seem unstable, most of all where that element is among its competing phases.", "r²SCAN can give a metal moments that are too large, or that the real one lacks, and can choose the wrong order."], "structure": {"cell": {"a": 3.201, "c": 6.404}, "sites": [["Zr", "2g", 0, 0, 0.2469], ["Fe", "1c", 0.5, 0.5, 0], ["Co", "1d", 0.5, 0.5, 0.5]], "relaxed_in": "r²SCAN", "starting_structure": "a guess, made by putting other elements into a known structure and scaling its cell"}, "values": {"plasma_frequency_eV": 4.86, "rms_fermi_velocity_1e5_m_per_s": 5.47, "resistivity_times_mean_free_path_1e-16_ohm_m2": 11.9, "lowest_plasma_frequency_eV": 4.72, "highest_plasma_frequency_eV": 4.94, "resistivity_times_mean_free_path_along_best_axis_1e-16_ohm_m2": 11.4, "resistivity_times_mean_free_path_along_worst_axis_1e-16_ohm_m2": 13.1, "spin_polarisation_of_current_percent": 47}, "ground_state": {"method": "r²SCAN", "program": "dft", "energy_above_hull_meV_per_atom": 53, "magnetic_order": "ferromagnetic"}, "notes_on_the_results": {"notes": ["The plasma frequency is 4.94 eV in the ab plane and 4.72 along c, with a root mean square of 4.86.", "The resistivity times λ is 11.4 × 10⁻¹⁶ Ω m² in the ab plane and 13.1 along c, with a harmonic mean of 11.9.", "The mean plasma frequency is 4.17 eV for the majority spin and 2.50 eV for the minority spin, which add in squares. In these sums the two spins have 0.33 and 0.17 states per eV and atom, with root-mean-square velocities of 5.78 and 4.82 × 10⁵ m/s. With one relaxation time, the current's spin polarisation is 47%, in favour of the majority spin."]}, "run_times": {"this_property": ["r²SCAN single point with band energies, 3 runs (4 atoms, 3,456 k-points, spin-polarised): from 9 s (bands at 108 k-points) to 20 s (bands at 288 k-points) on 16 vCPUs, summing to 41 s.", "BoltzTraP2, band interpolation and Boltzmann transport, 2 runs (4 atoms, 8 bands): 10 s (288 irreducible k-points) and 11 s (108 irreducible k-points) on 4 vCPUs (AMD EPYC).", "Together these used 12 vCPU-minutes."]}}